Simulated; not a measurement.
{"reaction": "[PbCl₂(H₂O)] + Cl⁻ ⇌ [PbCl₃(H₂O)]⁻", "what": "Binding of Cl⁻, to give Pb(II) with 3 × chloride, at a net charge of −1", "ligand": {"name": "chloride", "as_a_neutral_molecule": "HCl", "SMILES_without_its_movable_protons,_and_with_its_donors_numbered": "[Cl-:1]"}, "about": "An equilibrium in water at 25 °C and infinite dilution, of the sort that decides what wet etches, cleans and polishes dissolve and keep in solution. A complex here has one central atom, and is given in its lowest form found, with whatever number of bound waters that has. Ions and ligands are crossed to fill series, so many of these species would really precipitate, polymerise or react further, or form too slowly to be seen, and none of that is considered.", "series": ["Binding of Cl⁻, to give M(II) with 3 × chloride, at a net charge of −1", "Binding of L, with a charge of −1, to give Pb(II) with 3 × L, at a net charge of −1", "Binding of Cl⁻, to give Pb(II) with n × chloride, at a net charge of +2 − n"], "method": {"solvent": "There are two models of the water, both inside a continuum. The fuller one gives each solute 12 explicit outer waters, beyond any that are bound to its centre. The other has no outer waters. The continuum has no hydrogen bonds, and hydrates small or highly charged ions too weakly, so without outer waters a reaction that neutralises charge is often too favourable by many powers of ten.", "structures": "The learned potential OrbMol-v2, with a cheap continuum and corrections from DFT, searched the number of bound waters, the donors, the protons' places, the shape and the conformation. The lowest forms were then relaxed in B3LYP-D4 by PySCF, in C-PCM water with SMD's radii, with def2-SVP on H to F, def2-TZVP on heavier atoms (less the main groups' f functions), and diffuse functions on N, chalcogens and halogens. They were ranked by their free energy in ωB97M-V, the main method, less 8 kJ/mol for each bound water, which is our estimate of its gain from outer waters. The lowest was given outer waters, as were any close second and any likely form with one or two more bound waters, which may last only among outer ones. The lowest of those was then taken, by that method and the potential's vibrations, or by DFT's own where those were in doubt. It's used in every method. The model with no outer waters uses the form from which that cluster was begun, which needn't be its own lowest. Except under its clusters, a species is described below as it is with no outer waters.", "outer_waters": "The learned potential searched about 250 arrangements of the outer waters on that form, and B3LYP-D4 relaxed the whole of the likeliest cluster in which the solute keeps its protons and ligands. Its vibrations are from one-sided differences of DFT's forces, less the potential's estimate of their anharmonic error. A solute X has the chemical potential of X(H₂O)₁₂, less that of (H₂O)₁₂ at a twelfth of the liquid's concentration. One minimum so stands for the liquid's many arrangements. Bound waters may come off as it relaxes, which leaves more than 12 outer ones, and those further ones are subtracted at water's own chemical potential. The solute's conformation isn't searched again among the waters, so it may keep an inner hydrogen bond that they would really open. A free ligand, or an ion with only water's ligands, usually has the mean of two or three independent searches. Any CCSD(T) value with outer waters is ωB97M-V's, plus what CCSD(T) changes in the reaction without them, in which each proton is for this counted as H₃O⁺ less H₂O. There is none if a species has another form among the waters.", "free_energies": "All methods share the terms for nuclear motion: a rigid rotor with B3LYP-D4's unscaled harmonic vibrations, from differences of its forces, with Grimme's free-rotor entropy for modes under about 100 cm⁻¹. Small imaginary wavenumbers, which waters' nearly free turns often give, count as real. The terms include the spin's multiplicity and the symmetry number, which for a complex and its clusters is that of its donors on the nearest ideal polyhedron, halved if it's chiral and its ligand isn't. A linear complex has the whole molecule's, if that is larger. Other forms, conformers and orbital degeneracy aren't counted. Solutes are at 1 mol/L, and water is the pure liquid.", "energies": "Final energies are single points by PySCF, in the def2-TZVPD basis with density fitting, in SMD's continuum of water at 25 °C, with SMD18's radii for Br and I and at least 2 Å for each metal. Elements past Kr have def2's scalar-relativistic core potentials, and there is no other relativity, no spin–orbit coupling and no counterpoise correction. The second continuum is C-PCM, with 1.2 times the van der Waals radii (1.32 Å for H, and at least 2.4 Å for metals) and no surface tensions. The values in a vacuum are on the same structures. There most ions with two or more negative charges don't bind their last electrons, which only the basis holds in. CCSD(T) is a composite estimate of its basis limit in a vacuum, with ωB97M-V's solvation energy added: Hartree–Fock in quadruple zeta, MP2's correlation extrapolated from triple and quadruple zeta (both by PySCF), and Psi4's DLPNO-CCSD(T) less its local MP2 in triple zeta, with its normal cut-offs, but for a tight one on pairs and looser ones on triples. The bases are jun-cc-pV(n+d)Z for H, B to F and Al to Cl, cc-pwCVnZ for the d block, and aug-cc-pwCVnZ less its highest diffuse shell for the heavier p block, with core potentials from Cu on. The d block's outer cores and the heavier p block's d shells are correlated, and other cores are frozen. On 14 small reactions of ours, the local approximation was 0.014 eV (0.6% of their mean size) from canonical CCSD(T) on average, and at most 0.04 eV (3%), and bound every complex a little too weakly.", "water": "With outer waters, a water molecule's chemical potential is the step from (H₂O)₁₂ to (H₂O)₁₃, by the means of about 16 searches of each. Without them, it's that of one molecule in the continuum, at 55.34 mol/L.", "properties": "Charges, spins and Wiberg's bond orders are of ωB97M-V's orbitals in SMD, in intrinsic atomic orbitals that are built on the free atoms' Hartree–Fock orbitals. The frontier levels are that calculation's too, where the lowest empty one is often a diffuse state, and the dipole is about the centre of mass.", "tests": "Of 464 species that were searched again with twice the starts, 13 came out over 14 kJ/mol lower with outer waters, which is 2.5 powers of ten in a constant, and 13 as much higher. The largest fall was 25 kJ/mol. Of 925 searches of outer waters on ions that had several, 1 ended over 25 kJ/mol above their middle one, or the lower of two. Such a stray is left out, but wouldn't be noticed in a complex with a ligand, which nearly always has only one. In 189 reactions with no outer waters, ωB97M-V/def2-QZVPPD was 2.9 kJ/mol from the main method on average (4.2% of their free energies' mean size). In 189 reactions with no outer waters, ωB97M-V by Psi4 was 0.9 kJ/mol from the main method on average (1.3% of their free energies' mean size).", "runs": "The runs below include those on rival forms, whose warnings needn't apply to the forms that are used."}, "results": [{"model": "with 12 outer waters", "equation": "[PbCl₂(H₂O)] + Cl⁻ ⇌ [PbCl₃(H₂O)]⁻", "known_error": "Against 553 binding constants that were measured, or follow from measured constants, ωB97M-V's values with 12 outer waters were 2.5 powers of ten off on average (50% of their mean size), with a mean error of +1.8. The other methods' average misses were: PBE0-D3(BJ) 3.3, r²SCAN-D4 2.9, CCSD(T) 2.5 (on 131). Between like-charged cases that differ only in the ion or the ligand, the 2741 changes were off by 67% of their measured mean size, and 92% of the 1754 of a power of ten or more had the right sign. Within one oxidation state, the 2708 changes were off by 67% of their measured mean size, and 92% of the 1736 of a power of ten or more had the right sign. The check of ωB97M-V, whose marks were 2 powers of ten, 50% and 85%, was missed. For the 270 with a ligand that we class, like this one, as binding by one donor, the mean error was +0.3, with a standard deviation of 1.9. For the 16 with this case's charges, the mean error was −0.1, with a standard deviation of 2.0. For the 24 with this ion, the mean error was +0.6, with a standard deviation of 2.6. For the 39 with this ligand, the mean error was −1.0, with a standard deviation of 2.0.", "scatter": "Independent searches of one solute's outer waters scatter by about 6 kJ/mol, which here is a standard deviation of about 1.5 in the value.", "log₁₀ K of binding": {"ωB97M-V": -0.6, "PBE0-D3(BJ)": -1.2, "r²SCAN-D4": -1.8}, "agreement": "The 3 methods agree in sign, and span 1.2. They share the structures and the model of the water, whose errors aren't in that spread."}, {"model": "with no outer waters", "equation": "[PbCl₂(H₂O)] + Cl⁻ ⇌ [PbCl₃]⁻ + H₂O", "known_error": "Against 553 binding constants that were measured, or follow from measured constants, ωB97M-V's values with no outer waters were 9.3 powers of ten off on average (185% of their mean size), with a mean error of +9.3. The other methods' average misses were: PBE0-D3(BJ) 10.0, r²SCAN-D4 10.1, LC-ωPBE-D3(BJ) 10.4, CCSD(T) 9.1 (on 188). Between like-charged cases that differ only in the ion or the ligand, the 2741 changes were off by 121% of their measured mean size, and 93% of the 1754 of a power of ten or more had the right sign. Within one oxidation state, the 2708 changes were off by 120% of their measured mean size, and 93% of the 1736 of a power of ten or more had the right sign. The check of ωB97M-V, whose marks were 2 powers of ten, 50% and 85%, was missed. For the 270 with a ligand that we class, like this one, as binding by one donor, the mean error was +6.9, with a standard deviation of 5.1. For the 16 with this case's charges, the mean error was +8.7, with a standard deviation of 4.2. For the 24 with this ion, the mean error was +7.2, with a standard deviation of 5.2. For the 39 with this ligand, the mean error was +8.3, with a standard deviation of 4.2.", "log₁₀ K of binding": {"ωB97M-V": 6.6, "PBE0-D3(BJ)": 7.5, "r²SCAN-D4": 7.5, "LC-ωPBE-D3(BJ)": 6.9, "CCSD(T)": 7.5}, "agreement": "The 5 methods agree in sign, and span 0.9, or 14% of ωB97M-V's value. They share the structures and the model of the water, whose errors aren't in that spread.", "in_another_continuum": {"ωB97M-V in C-PCM": 6.9}}], "free_energy's_parts_kJ_per_mol": {"ωB97M-V energy in a vacuum": -186.1, "ωB97M-V SMD solvation": 148.1, "B3LYP-D4 nuclear motion, with spin and symmetry": 0.3, "total with no outer waters": -37.7, "ωB97M-V change to the model with outer waters": 41.0, "total with 12 outer waters": 3.2}, "species": [{"species": "[PbCl₂(H₂O)]", "spin": "singlet", "coordination_number": 3, "shape": "trigonal pyramidal", "bonds_to_the_centre": [{"donor": "Cl", "B3LYP-D4_lengths_Å": [2.659, 2.661], "ωB97M-V_bond_orders": [0.62, 0.62]}, {"donor": "H₂O", "B3LYP-D4_lengths_Å": [2.533], "ωB97M-V_bond_orders": [0.24]}], "ωB97M-V_charges_e": {"Pb": 1.13, "Cl, on average": -0.63, "H₂O": 0.13}, "most_positive_proton": {"on": "O", "ωB97M-V_charge_e": 0.43, "B3LYP-D4_bond_length_Å": 0.972}, "ωB97M-V_levels_eV": {"highest filled": -9.562, "lowest empty": 0.513}, "ωB97M-V_dipole_D": 13.11, "ωB97M-V_SMD_solvation_energy_kJ_per_mol": -146.4, "CCSD_T1_diagnostic": 0.0132, "B3LYP-D4_zero_point_energy_kJ_per_mol": 66.1, "symmetry_number": 1, "searched": {"relaxations by the learned potential": 264, "constitutions ranked by DFT": 16, "forms that DFT began to relax": 8}, "other_forms": [{"form": "[PbCl₂(H₂O)₂]", "spin": "singlet", "shape": "seesaw", "donors": {"Cl": 2, "H₂O": 2}, "free_energy_above_it_with_no_outer_waters_kJ_per_mol": {"ωB97M-V": 1.8, "PBE0-D3(BJ)": 3.0, "r²SCAN-D4": 0.2, "LC-ωPBE-D3(BJ)": 3.8}}, {"form": "[PbCl₂]", "spin": "singlet", "shape": "bent", "donors": {"Cl": 2}, "free_energy_above_it_with_no_outer_waters_kJ_per_mol": {"ωB97M-V": 9.4, "PBE0-D3(BJ)": 8.7, "r²SCAN-D4": 14.5, "LC-ωPBE-D3(BJ)": 7.6}}], "forms_compared_with_outer_waters": {"about": "Each is from its own search, and as DFT left it. Their free energies are by ωB97M-V and the learned potential's vibrations, and are unsure by about 10 kJ/mol. ", "forms": [{"form": "[PbCl₂(H₂O)]", "spin": "singlet", "shape": "trigonal pyramidal", "donors": {"Cl": 2, "H₂O": 1}, "free_energy_kJ_per_mol": 0}, {"form": "[PbCl₂(H₂O)₃]", "spin": "singlet", "shape": "square pyramidal", "donors": {"Cl": 2, "H₂O": 3}, "free_energy_kJ_per_mol": 1}, {"form": "[PbCl₂(H₂O)₂]", "spin": "singlet", "shape": "seesaw", "donors": {"Cl": 2, "H₂O": 2}, "free_energy_kJ_per_mol": 6}]}, "its_clusters_with_outer_waters": [{"hydrogen_bonds_given_to_the_outer_waters": 2, "hydrogen_bonds_taken_from_them": 4, "ωB97M-V_charge_on_them_e": -0.02, "B3LYP-D4_bonds_to_the_centre_Å": {"Cl": [2.687, 2.734], "H₂O": [2.433]}, "ωB97M-V_chemical_potential_less_that_with_no_outer_waters_kJ_per_mol": 5.6}]}, {"species": "Cl⁻", "spin": "singlet", "ωB97M-V_most_negative_donor's_charge_e": -1.0, "ωB97M-V_levels_eV": {"highest filled": -8.9, "lowest empty": 2.17}, "ωB97M-V_dipole_D": 0.0, "ωB97M-V_SMD_solvation_energy_kJ_per_mol": -269.7, "CCSD_T1_diagnostic": 0.0066, "B3LYP-D4_zero_point_energy_kJ_per_mol": 0.0, "symmetry_number": 1, "its_clusters_with_outer_waters": [{"hydrogen_bonds_given_to_the_outer_waters": 0, "hydrogen_bonds_taken_from_them": 4, "ωB97M-V_charge_on_them_e": -0.25, "ωB97M-V_chemical_potential_less_that_with_no_outer_waters_kJ_per_mol": -32.2}, {"hydrogen_bonds_given_to_the_outer_waters": 0, "hydrogen_bonds_taken_from_them": 4, "ωB97M-V_charge_on_them_e": -0.27, "ωB97M-V_chemical_potential_less_that_with_no_outer_waters_kJ_per_mol": -30.5}, {"hydrogen_bonds_given_to_the_outer_waters": 0, "hydrogen_bonds_taken_from_them": 4, "ωB97M-V_charge_on_them_e": -0.26, "ωB97M-V_chemical_potential_less_that_with_no_outer_waters_kJ_per_mol": -31.9}]}, {"species": "[PbCl₃]⁻", "spin": "singlet", "coordination_number": 3, "shape": "trigonal pyramidal", "bonds_to_the_centre": [{"donor": "Cl", "B3LYP-D4_lengths_Å": [2.698, 2.699, 2.7], "ωB97M-V_bond_orders": [0.57, 0.57, 0.57]}], "ωB97M-V_charges_e": {"Pb": 0.97, "Cl, on average": -0.66}, "ωB97M-V_levels_eV": {"highest filled": -9.04, "lowest empty": 0.753}, "ωB97M-V_dipole_D": 11.16, "ωB97M-V_SMD_solvation_energy_kJ_per_mol": -237.1, "CCSD_T1_diagnostic": 0.0125, "B3LYP-D4_zero_point_energy_kJ_per_mol": 4.8, "B3LYP-D4_symmetric_stretch_of_the_bonds_to_the_centre_cm⁻¹": 210, "symmetry_number": 3, "searched": {"relaxations by the learned potential": 352, "constitutions ranked by DFT": 13, "forms that DFT began to relax": 15}, "other_forms": [{"form": "[PbCl₃(H₂O)]⁻", "spin": "singlet", "shape": "seesaw", "donors": {"Cl": 3, "H₂O": 1}, "free_energy_above_it_with_no_outer_waters_kJ_per_mol": {"ωB97M-V": 24.8, "PBE0-D3(BJ)": 27.2, "r²SCAN-D4": 23.9, "LC-ωPBE-D3(BJ)": 28.9}}], "B3LYP-D4_harmonic_wavenumbers_cm⁻¹": "70 74 80 182 183 210", "B3LYP-D4_atoms_Å": "Pb 0.000 0.000 0.000; Cl 0.038 2.635 0.578; Cl 2.523 -0.052 -0.961; Cl -1.158 0.338 -2.414", "forms_compared_with_outer_waters": {"about": "Each is from its own search, and as DFT left it. Their free energies are by ωB97M-V and the learned potential's vibrations, and are unsure by about 10 kJ/mol. ", "forms": [{"form": "[PbCl₃(H₂O)]⁻", "spin": "singlet", "shape": "seesaw", "donors": {"Cl": 3, "H₂O": 1}, "free_energy_kJ_per_mol": 0}, {"form": "[PbCl₃]⁻", "spin": "singlet", "shape": "trigonal pyramidal", "donors": {"Cl": 3}, "free_energy_kJ_per_mol": 0}]}, "its_clusters_with_outer_waters": [{"its_form_in_this_cluster": {"form": "[PbCl₃(H₂O)]⁻", "spin": "singlet", "shape": "seesaw", "donors": {"Cl": 3, "H₂O": 1}}, "hydrogen_bonds_given_to_the_outer_waters": 2, "hydrogen_bonds_taken_from_them": 7, "ωB97M-V_charge_on_them_e": -0.18, "B3LYP-D4_bonds_to_the_centre_Å": {"Cl": [2.765, 2.801, 2.807], "H₂O": [2.809]}, "ωB97M-V_chemical_potential_less_that_with_no_outer_waters_kJ_per_mol": 6.0}], "the_first_cluster's_B3LYP-D4_atoms_Å": "Pb 0.000 0.000 0.000; Cl 0.312 2.600 1.009; Cl 1.718 0.374 -2.135; Cl -2.226 0.825 -1.487; O 2.120 -0.912 1.601; H 2.860 -1.006 0.955; H 2.337 -0.101 2.124; O -2.005 -2.532 1.258; H -1.820 -2.674 0.318; H -2.492 -1.667 1.295; O 3.006 3.016 -0.790; H 2.240 3.142 -0.197; H 2.722 2.263 -1.347; O 4.685 1.648 0.982; H 4.098 1.571 1.763; H 4.161 2.197 0.353; O 2.625 1.432 2.924; H 1.913 1.937 2.484; H 2.328 1.311 3.862; O 4.144 -0.763 -0.274; H 4.433 0.083 0.149; H 3.528 -0.476 -0.976; O -0.440 -0.562 4.646; H -0.202 -1.299 4.017; H -0.993 -0.966 5.332; O 0.991 -4.946 3.644; H 1.101 -5.476 2.841; H 0.720 -4.054 3.318; O 1.675 0.980 5.439; H 2.284 0.459 5.983; H 0.928 0.368 5.226; O -1.765 1.320 3.172; H -1.271 0.645 3.702; H -1.092 1.763 2.620; O -3.319 -0.136 1.399; H -2.786 0.412 2.025; H -3.139 0.248 0.516; O -2.862 3.153 4.935; H -2.132 3.461 5.492; H -2.446 2.508 4.315; O 0.227 -2.431 2.832; H -0.548 -2.461 2.215; H 0.946 -1.964 2.343"}], "run_times": ["a search by a learned potential (OrbMol-v2, with a cheap continuum), with single points by B3LYP-D4 in C-PCM water in PySCF, 3 runs (3 to 12 atoms): 18 to 82 s each on 8 vCPUs (AMD EPYC, Intel Xeon).", "relaxation of the likeliest forms by B3LYP-D4 in C-PCM water, in PySCF, 4 runs (10 to 16 atoms): 181 to 550 s each on 8 vCPUs (AMD EPYC).", "a search by a learned potential (OrbMol-v2, with a cheap continuum), with single points and forces by B3LYP-D4 in C-PCM water in PySCF, 2 runs (16 to 18 atoms): 211 to 240 s each on 8 vCPUs (AMD EPYC, Intel Xeon).", "relaxation of the likeliest forms by B3LYP-D4 in C-PCM water, in PySCF (3 atoms): 17 s on 4 vCPUs (AMD EPYC).", "vibrations by B3LYP-D4 in C-PCM water, in PySCF, 6 runs (3 to 9 atoms): 5 to 179 s each on 4 vCPUs (AMD EPYC).", "def2-TZVPD single points in PySCF, in four functionals in SMD water, and in ωB97M-V also in C-PCM and a vacuum, 9 runs (1 to 12 atoms): 9 to 174 s each on 4 vCPUs (AMD EPYC).", "a search for forms with more bound waters by a learned potential (OrbMol-v2, with a cheap continuum), with single points by B3LYP-D4 in C-PCM water in PySCF, 2 runs (10 to 15 atoms): 29 to 60 s each on 8 vCPUs (AMD EPYC).", "a search of outer waters by a learned potential (OrbMol-v2, with a cheap continuum), 8 runs (37 to 48 atoms): 419 to 788 s each on 32 vCPUs (AMD EPYC).", "relaxation with outer waters by B3LYP-D4 in C-PCM water, in PySCF, 8 runs (37 to 48 atoms): 310 to 1,067 s each on 16 vCPUs (AMD EPYC, Intel Xeon).", "def2-TZVPD single points in PySCF, in three functionals in SMD water, 5 runs (40 to 48 atoms): 506 to 892 s each on 16 vCPUs (AMD EPYC, Intel Xeon).", "vibrations with outer waters by B3LYP-D4 in C-PCM water, in PySCF, 6 runs (37 to 43 atoms): 642 to 1,390 s each on 32 vCPUs (AMD EPYC, Intel Xeon).", "single point by B3LYP-D4 in C-PCM water, in PySCF (1 atoms): 11 s on 4 vCPUs (AMD EPYC).", "def2-TZVPD single points in PySCF, in three functionals in SMD water, 3 runs (37 atoms): 535 to 639 s each on 8 vCPUs (AMD EPYC, Intel Xeon)."]}